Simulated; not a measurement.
{"formula": "Hf2TaAl", "space_group": "P4/mmm", "property": "orbital make-up of the electronic states", "method": {"name": "r²SCAN, with Löwdin's projections of the states", "program": "our DFT code", "known_error": "In our tests on 61 crystals, our DFT code and VASP agreed within 0.05 eV on a centre and 1 point on a share nine times in ten, but another choice of orbitals often changes a share by 10 to 60% of itself, and typically moves a centre by 0.1 eV, or by 0.3 for an early metal's d and 0.7 for a metal's p."}, "notes": ["Our DFT code projects the states on free atoms' orbitals, made orthogonal by Löwdin's method, and our own script averages over energy, so counts and shares are approximate.", "A shell's centre is the mean energy of the middle 80% of its filled states, over all its element's atoms, and its marks are the means around their 10% and 90% points. Its count includes its share of the bonds, so a formally empty shell has one too.", "Energies are from the Fermi level, and states are counted down to −17 eV. A shell may have gaps between its marks, so its centre is a mean and needn't be a level. Weight in a distant band can pull a mark far out, and the centre too.", "Densities of states are of both spins, and are converged to about 5%, except beside narrow peaks and in dips. Those at the Fermi level are averaged over about 0.1 eV, so beside a steep edge they take in its tail.", "The rest of the states lies in shells that aren't named, such as most elements' outer s, or in no orbital, as between the atoms. Most metals' empty p shells aren't projected on, so their neighbours' counts and shares take in part of that weight.", "These states are calculated without spin–orbit coupling, which would split Hf 5d and Ta 5d."], "structure": {"cell": {"a": 4.343, "c": 4.083}, "sites": [["Hf", "2e", 0, 0.5, 0.5], ["Ta", "1a", 0, 0, 0], ["Al", "1c", 0.5, 0.5, 0]], "relaxed_in": "r²SCAN", "starting_structure": "a calculated one from the Alexandria database"}, "values": {"filled_shells": {"Hf 5d": {"electrons_per_atom": 3.1, "centre_eV": -2.05, "lower_mark_eV": -4.6, "upper_mark_eV": -0.5}, "Ta 5d": {"electrons_per_atom": 4.1, "centre_eV": -1.75, "lower_mark_eV": -4.0, "upper_mark_eV": -0.3}, "Al 3p": {"electrons_per_atom": 2.4, "centre_eV": -2.86, "lower_mark_eV": -5.3, "upper_mark_eV": -1.1}}, "states_at_the_fermi_level_per_eV_per_atom": 0.92, "mean_states_per_eV_per_atom_in_ranges_from_the_fermi_level": {"−1.5 to 0 eV": 0.83, "−0.3 to 0 eV": 0.77, "0 to 0.3 eV": 1.21, "0 to 1.5 eV": 0.71}, "shares_at_the_fermi_level_percent": {"Hf 5d": 44, "Ta 5d": 36, "Al 3p": 11, "the rest": 9}, "states_at_the_fermi_level_per_eV_per_atom_of_its_element": {"Hf 5d": 0.82, "Ta 5d": 1.33, "Al 3p": 0.39}}, "ground_state": {"method": "r²SCAN", "program": "our DFT code", "energy_above_hull_meV_per_atom": 90, "magnetic_order": "none"}, "notes_on_the_results": {"notes": ["Within 1.5 eV of the Fermi level the density of states, per eV and atom and averaged over about 0.1 eV, is highest (1.27) at +0.20 eV. It stays above half of that from −0.58 to +0.97 eV. Within 1.5 eV of the Fermi level it is lowest (0.19) at +1.30 eV."]}, "run_times": {"this_property": ["Our DFT code, r²SCAN single point with density of states (4 atoms, 576 k-points, 3,600-point k-mesh for the density of states): 43 s on 4 vCPUs (Intel Xeon)."]}}